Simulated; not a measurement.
{"formula": "Mg4CrRh5", "space_group": "P4/mmm", "property": "altermagnetism and spin splitting", "method": {"name": "r²SCAN", "program": "dft", "known_error": "Its classing of a given order agreed with a second analysis for all 137 antiferromagnets in our tests, so it is as sure as the calculated order and structure."}, "notes": ["In the calculated order, spins are opposed in half of the Cr–Cr pairs at 3.07 Å and in all at 4.34 Å. The real crystal's pattern can be another.", "The remaining notes are on the crystal's structure and ground state.", "r²SCAN puts the magnetic metals Cr, Fe and Co too low in energy beside many of their compounds, so one that has been made can seem unstable, most of all where that element is among its competing phases.", "r²SCAN can give a metal moments that are too large, or that the real one lacks, and can choose the wrong order."], "structure": {"cell": {"a": 3.066, "c": 15.426}, "sites": [["Mg", "2g", 0, 0, 0.1997], ["Mg", "2g", 0, 0, 0.3994], ["Cr", "1a", 0, 0, 0], ["Rh", "1d", 0.5, 0.5, 0.5], ["Rh", "2h", 0.5, 0.5, 0.0929], ["Rh", "2h", 0.5, 0.5, 0.298]], "relaxed_in": "r²SCAN", "starting_structure": "a calculated one from the Alexandria database"}, "values": {"is_altermagnet": false, "largest_spin_moment_within_a_sphere_μB": 2.67}, "ground_state": {"method": "r²SCAN", "program": "dft", "energy_above_hull_meV_per_atom": 17, "magnetic_order": "antiferromagnetic"}, "notes_on_the_results": {"notes": ["It isn't an altermagnet, since a translation takes one spin's atoms to the other's, which makes the two spins' bands the same at every k-point. None of the orders that were searched is one."]}}